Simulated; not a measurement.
{"formula": "CaSe2", "space_group": "C2/c", "property": "relaxed structure and formation energy", "method": {"name": "r²SCAN+rVV10", "program": "dft"}, "notes": ["A learned potential took the relaxation's first steps, and DFT finished it. No distortion of lower symmetry was looked for, except any that an order of spins or orbitals brings, so the crystal may be unstable against one.", "The hull is built from a list of measured and predicted phases of these elements, in the same method. Most of those were relaxed by a learned potential and then loosely by DFT, which in a few left the potential's cell as it was.", "The formation energy is relative to fcc Ca and trigonal Se."], "caution": "Some of these results are doubtful; see the notes after them.", "values": {"formation_energy_eV_per_atom": -1.46, "energy_above_hull_meV_per_atom": 97, "cohesive_energy_eV_per_atom": 4.0, "band_gap_eV": 0.66, "gap_is_direct": false, "least_direct_gap_eV": 0.7, "density_g_per_cm3": 4.31, "volume_Å3_per_atom": 25.45, "magnetic_order": "none", "dimensions_of_bonding": 3, "is_polar": false, "nearest_neighbours_Å": {"Se–Se": 2.44, "Ca–Se": 3.0}, "neighbours": {"Ca": "8 Se at 3.00 to 3.08 Å", "Se": "2 Se at 2.44 and 2.88 Å and 4 Ca at 3.00 to 3.08 Å"}, "lowest_mixture_of_other_formulas": [{"formula": "CaSe", "space_group": "Fm-3m", "share_of_atoms": 0.667, "formation_energy_eV_per_atom": -2.337, "structure_is_from": "the Materials Project"}, {"formula": "Se", "share_of_atoms": 0.333}], "energy_above_that_mixture_meV_per_atom": 97}, "structure": {"cell": {"a": 9.398, "b": 4.515, "c": 8.365, "beta": 120.62}, "sites": [["Ca", "4e", 0, 0.1252, 0.25], ["Se", "8f", 0.1555, 0.3816, 0.0343]], "relaxed_in": "r²SCAN+rVV10", "before_relaxation": {"source": "a calculated one from the Alexandria database", "space_group": "C2/c", "cell": {"a": 9.44, "b": 4.589, "c": 8.505, "beta": 120.81}, "sites": [["Ca", "4e", 0, 0.1285, 0.25], ["Se", "8f", 0.1559, 0.3832, 0.0353]]}}, "notes_on_the_results": {"notes": ["With a gap as narrow as this crystal's, r²SCAN+rVV10 can put the wrong valley lowest, as it does in Ge.", "Through its 8 Se, Ca shares edges with 10 Ca, and corners with 4 Ca.", "Another structure of this formula, one built by analogy with a form of MgSe₂, in space group Pa-3, is level with the crystal, and its volume is about 10% larger.", "The relaxed crystal is itself among the listed phases, one built by analogy with a form of BaSe₂.", "No moments survive from a start with parallel spins.", "The band gap is indirect, from Γ to the zone-boundary point k = (1, 0, 0). The least direct gap lies at the zone-boundary point k = (0.5, 0.5, −0.5). Here k is in the reciprocal axes of the conventional cell.", "At its size, the gap in r²SCAN+rVV10 is typically 20 to 40% too narrow, by our tests, and can be under half the real one."], "on_the_method": {"known_error": "On compounds with a large volume per atom in our tests, it missed measured formation enthalpies by 0.06 eV per atom and volumes by 1.7% on average. Its competing phases and elements may have used any of our builds. Put on one zero, their energies agreed within 0.13 meV per atom in nine of ten, but about one magnetic run in fifty ended in another state."}}, "run_times": {"relaxation_and_ground_state": ["The learned potential PET-MAD, first guess at the structure, which DFT may not use (6 atoms): 10 s on 4 vCPUs (AMD EPYC).", "r²SCAN+rVV10 single point, 2 runs (6 atoms): 9 s (60 k-points, spin-polarised) and 10 s (240 k-points) on 4 vCPUs (AMD EPYC).", "r²SCAN+rVV10 relaxation (6 atoms, 120 k-points, 7 steps): 9 s on 16 vCPUs (Intel Xeon).", "r²SCAN+rVV10 single point with band energies (6 atoms, 192 k-points, bands at 216 k-points): 7 s on 16 vCPUs (AMD EPYC).", "r²SCAN+rVV10 single point with band energies, 3 runs (6 atoms, 192 k-points): from 9 s (bands at 15 k-points) to 13 s (bands at 58 k-points) on 4 vCPUs (AMD EPYC), summing to 32 s.", "Together these used 8.3 vCPU-minutes."]}}